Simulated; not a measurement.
{"formula": "Pb2NiPdO6", "space_group": "R3", "property": "refractive index and optical absorption", "method": {"name": "r²SCAN+U by independent particles, moved to HSE06's gap, without excitons, local fields, phonons or spin–orbit coupling", "program": "dft", "known_error": "We have no test on magnets, and in our tests on 54 other crystals with direct gaps over 1.2 eV, it missed the refractive index measured below the gap by 3% on average."}, "notes": ["HSE06 can hold up moments and open a false gap in a compound that is really a metal, as many with one d electron or a mixed valence are.", "The onsets share the error of HSE06's gap. In our tests on 44 magnetic insulators of 3d metals, HSE06 missed the measured gap, mostly an edge of absorption, by 0.7 eV on average, and was usually too wide.", "The remaining notes are on the crystal's structure and ground state.", "In our tests on oxides of divalent Mn or Ni, the gap in r²SCAN with a U was mostly too narrow, by up to 1.8 eV.", "r²SCAN+U can choose the wrong magnetic order, or give one to a crystal that really has none."], "caution": "Some of these results are doubtful; see the notes after them.", "values": {"refractive_index_at_long_wavelengths": 3.17, "electronic_permittivity": 10.1, "refractive_index_at_589_nm": 2.74, "refractive_index_at_589_nm_by_polarisation": {"across c": 2.69, "along c": 2.83}, "birefringence_at_long_wavelengths": 0.429, "birefringence_at_589_nm": 0.231, "abbe_number": null, "onset_of_direct_absorption_at_1_per_μm_eV": 1.25, "onset_above_band_gap_eV": 0.05, "onset_of_direct_absorption_at_10_per_μm_eV": 1.32, "direct_absorption_at_589_nm_per_μm": 18, "efficiency_of_an_ideal_solar_cell_0.5_μm_thick_by_direct_absorption_percent": 31.0}, "structure": {"cell": {"a": 5.52, "c": 14.135}, "sites": [["Pb", "3a", 0, 0, 0], ["Pb", "3a", 0, 0, 0.4764], ["Ni", "3a", 0, 0, 0.2159], ["Pd", "3a", 0, 0, 0.7059], ["O", "9b", 0.0551, 0.7085, 0.2864], ["O", "9b", 0.0994, 0.3453, 0.7798]], "relaxed_in": "r²SCAN+U (U = 2.4 eV on Ni)", "starting_structure": "a calculated one from the Alexandria database"}, "ground_state": {"method": "r²SCAN+U", "program": "dft", "energy_above_hull_meV_per_atom": 84, "magnetic_order": "antiferromagnetic"}, "notes_on_the_results": {"notes": ["Every transition is moved up by 0.75 eV, which makes the least direct gap 1.25 eV, as in HSE06. The band gap in HSE06 is 1.19 eV, and without phonons nothing is absorbed between the two.", "The transition across r²SCAN+U's least direct gap is weak: its Kane energy 2|p|²/m is 0.08 eV, as a mean over polarisations (0.11 across c and 0.02 along c). No transition at that point up to 3.0 eV higher has a mean Kane energy of 1 eV. But absorption is strong just above that gap, so the transition across the least direct gap doesn't describe the edge.", "The polarisations' onsets lie close together: their spread, from where one reaches 1 per μm to where all do, is 0.04 eV.", "Up to 8 eV, the mean ε₂, smoothed by 0.1 eV, has peaks of 8.8 at 1.5 eV, 8.9 at 3.8 eV and 7.5 at 5.3 eV.", "Light of 589 nm lies above the direct gap, so the index there is the real part of a complex one, which we haven't tested and which can change fast with the wavelength. The mean index rises by 0.2162 from 656 to 486 nm, for an Abbe number of 8.0, which doesn't count, since the crystal absorbs at or near those wavelengths.", "Sunlight (AM1.5G) offers 40.4 mA/cm² above the band gap of 1.19 eV, of which a film 500 nm thick on a mirror, with no reflection at its front, absorbs 37.6 by direct transitions. With only the radiative loss of a perfect absorber with that gap, a film's efficiency would be 31.0%. That is as uncertain as the absorption near the edge.", "The shift exceeds the gap that it corrects, so the strength of the absorption near the edge is uncertain. Where that absorption is strong, the index is uncertain too, even at long wavelengths. In a magnet one shift for all transitions is crude, and those within an ion's own shell, which colour many such crystals, are missing. If p, d or f levels of Pb form a band edge, spin–orbit coupling mixes them, which can brighten a weak or forbidden transition, though not one that parity forbids.", "The order of its spins splits polarisations that the given structure makes alike, so the spread of the onsets is unsure, and the birefringence may owe something to that order."]}, "run_times": {"this_property": ["HSE06 single point with band energies (20 atoms, 32 k-points, bands at 8 k-points, spin-polarised): 2.7 min on 16 vCPUs (Intel Xeon).", "r²SCAN+U single point with independent-particle optics (20 atoms, 200 k-points, 176 bands, k·p interpolation between the k-points, spin-polarised): 6.0 min on 16 vCPUs (Intel Xeon).", "r²SCAN+U single point with independent-particle optics (20 atoms, 200 k-points, 1 k-point for the optics, 44 empty bands, spin-polarised): 5.3 min on 16 vCPUs (Intel Xeon).", "Together these used 3.7 vCPU-hours."]}}